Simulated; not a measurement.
{"formula": "BaB2Se4", "space_group": "Cc", "property": "point defect", "of": {"defect": "B vacancy", "site": ["B", "4a", 0.3109, 0.1352, 0.588]}, "method": {"name": "HSE06 supercell at one k-point, with the atoms held where r²SCAN+rVV10 left them after a search in PBEsol, and corrected for its size", "program": "VASP 6.6.1, with our DFT code for the band gap and the permittivities, and pydefect 0.10.1 for the correction", "known_error": "This sort of defect wasn't checked systematically, but donors' levels deeper than 0.1 eV were 0.3 eV from measured ones on average, and anion vacancies' 0.5 eV; it binds localised holes less deeply than our study in r²SCAN, by up to 2 eV in the widest gaps."}, "notes": ["Charges from +3 to −3 were calculated, in a supercell of 56 atoms whose images lie 11.7 Å apart. There, at one mean-value k-point, away from Γ, VASP relaxed 41 defect structures with PBEsol, and then, with r²SCAN+rVV10, the best at each charge that the defect held. A relaxation stops, often at its first step in the second functional, once it is predicted to gain under 4 meV more in the first or 8 meV in the second, and that gain is counted. One that runs out of steps may have up to 50 meV left. The size correction (after Kumagai and Oba) uses a static permittivity of 9.0 to 10.7 by axis. Of two sites it is on the one that is lowest at a charge of −3, by 0.38 eV in PBEsol. Its other charges were started only there, and on another site its levels may differ.", "At a charge of −1 or above, the vacancy's holes can bond the anions around it in many ways. So further starting structures brought those anions together, or moved one towards the empty site. The most promising new structures, if any, were also relaxed in r²SCAN+rVV10, and count where it finds them clearly lower. A still lower one isn't ruled out.", "Only the nearest neighbours are listed, so longer bonds may be left out.", "The remaining notes are on the crystal's structure and ground state.", "The gap in r²SCAN+rVV10 is typically 20 to 30% too narrow, by our tests."], "caution": "Some of these results are doubtful; see the notes after them.", "values": {"host_band_gap_eV": 2.92, "stable_charges": null, "transition_levels": [{"charges": "+1/-1", "above_valence_band_eV": null, "below_conduction_band_eV": null}, {"charges": "-1/-2", "above_valence_band_eV": 2.24, "below_conduction_band_eV": 0.68}, {"charges": "-2/-3", "above_valence_band_eV": 2.28, "below_conduction_band_eV": 0.65}]}, "structure": {"cell": {"a": 6.927, "b": 16.517, "c": 6.38, "beta": 112.34}, "sites": [["Ba", "4a", 0, 0.1556, 0], ["B", "4a", 0.0821, 0.4798, 0.9101], ["B", "4a", 0.3109, 0.1352, 0.588], ["Se", "4a", 0.105, 0.2191, 0.5301], ["Se", "4a", 0.2712, 0.4854, 0.7311], ["Se", "4a", 0.3088, 0.0475, 0.7906], ["Se", "4a", 0.4904, 0.1399, 0.4133]], "relaxed_in": "r²SCAN+rVV10", "starting_structure": "a guess, made by putting other elements into another crystal's structure, and relaxing or resizing it with learned potentials"}, "ground_state": {"method": "r²SCAN+rVV10", "program": "our DFT code", "energy_above_hull_meV_per_atom": 0, "magnetic_order": "none"}, "notes_on_the_results": {"notes": ["VASP then ran HSE06 on five of the defect's structures and on the perfect cell, with the atoms held. Those are the states that were stable in r²SCAN or might become so, and the hybrid hasn't tested any other charge. The valence-band top is the perfect cell's highest level, moved by r²SCAN's step from its k-point to the true top, and the gap of 2.9 eV is HSE06's by our DFT code.", "As the Fermi level rises through the gap, the defect's charge seems to go from +1 to −1, then −2, then −3. (+1/−1) isn't settled: at a charge of 0, its hole might trap itself in so polar a crystal, and no distortion that would trap it was calculated. Whatever that state's energy, the charges +1 and −1 cross 1.08 eV above the valence-band top and 1.84 eV below the conduction-band bottom, so the acceptor level is at least that deep. The charge of +1 may not be stable at all, since the state at a charge of 0 may lie lower. (−1/−2) lies 2.24 eV above the valence-band top and 0.68 eV below the conduction-band bottom. (−2/−3) lies 2.28 eV above the valence-band top and 0.65 eV below the conduction-band bottom.", "Counting from the valence-band top, the study from r²SCAN+rVV10's energies, in the same gap, has (+1/−1) unsettled at 0.97 eV; (−1/−2) unsettled at 1.88 eV; (−2/−3) at 2.43 eV. That study's energy at a charge of −2 isn't plain r²SCAN's, whose self-interaction tends to spread a carrier. The trapped hole's energy is taken from its orbital, as calculated in the same structure without that carrier. Not all of that study's levels are settled.", "At a charge of −3, one Se atom nearby moves 1.0 Å away from the site, and then has 1 B at 2.07 Å. At a charge of −2, with one unpaired electron and 82% of the atoms' spin on two Se, one Se atom nearby moves 1.0 Å away from the site, and then has 1 B at 2.07 Å. At a charge of −1, one Se atom nearby moves 1.0 Å away from the site, and then has 1 B at 2.07 Å, while 2 other Se atoms move 0.5 to 0.6 Å towards the site, and two Se have formed a bond of 2.41 Å. At a charge of +1, one Se atom nearby moves 1.4 Å away from the site, and then has 1 B at 2.09 Å and 1 Se at 2.40 Å, and 4 atoms have between them formed 2 Se–Se bonds of 2.41 Å.", "With self-interaction taken out, the study in r²SCAN traps a hole 2.43 eV from the valence-band top, at a charge of −2. Methods can differ by half an eV or more on such a carrier, even on one structure.", "The charge −2 is stable by only 0.02 eV, which is within this method's error, so it may not be stable at all. HSE06 often makes so wide a gap too narrow, by a few tenths of an eV or, in the widest, by over 2 eV, so levels may lie further from one edge or both than is given, and one just inside the true gap may be missed."]}, "run_times": {"this_property": ["Our DFT code, r²SCAN single point, 2 runs (14 atoms): 16 s (32 k-points) and 33 s (120 k-points) on 4 vCPUs (AMD EPYC).", "Our DFT code, r²SCAN single point with band energies (14 atoms, 32 k-points, bands at 80 k-points): 21 s on 16 vCPUs (AMD EPYC).", "Our DFT code, r²SCAN single point with band energies, 2 runs (14 atoms, 32 k-points): 22 s (bands at 15 k-points) and 26 s (bands at 25 k-points) on 4 vCPUs (AMD EPYC).", "Our DFT code, HSE06 single point with band energies (14 atoms, 32 k-points, bands at 3 k-points): 2.9 min on 16 vCPUs (AMD EPYC).", "Our DFT code, r²SCAN single point with band energies (14 atoms, 60 k-points, bands at 4 k-points): 22 s on 4 vCPUs (AMD EPYC).", "Our DFT code, r²SCAN DFPT Γ-point phonons, permittivity and Born charges with their ground state (14 atoms, 48 k-points, further k-points of its own for the field's response): 75 s on 16 vCPUs (AMD EPYC).", "pydefect, finite-size charge corrections, 56 runs: 2 to 3 s each on 4 vCPUs, summing to 2.2 min.", "Its runs, timed or not, include those on the perfect crystal, and the semilocal search for the defect's structures."]}}